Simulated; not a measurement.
{"formula": "KZn4(BO3)3", "space_group": "P2/c", "property": "relaxed structure and ground state", "method": {"name": "vdW-DF-cx", "program": "VASP 6.6.1", "in_general": "The crystal is relaxed with density functional theory in VASP, a plane-wave PAW code, using vdW-DF-cx, a nonlocal van der Waals functional, with spin. DFT starts from a learned potential's guess (PET-MAD or PET-OMat) where that lies near the starting structure, and from the starting structure too where the guess goes far. A few collinear magnetic orders are tried wherever a moment survives, and the relaxation keeps the starting symmetry unless such an order lowers it. All this is at 0 K, for perfectly ordered crystals, without zero-point energy, spin–orbit coupling or a Hubbard U. VASP gives the energies, forces and stresses, and our own optimiser moves the atoms and the cell, with the stress corrected for the finite cutoff."}, "values": {"volume_Å3_per_atom": 12.62, "density_g_per_cm3": 3.69, "formation_energy_eV_per_atom": -1.999, "band_gap_eV": 2.93, "least_direct_gap_eV": 2.96, "magnetic_order": "none"}, "structure": {"cell": {"a": 6.861, "b": 5.011, "c": 12.484, "beta": 92.1}, "sites": [["K", "2e", 0, 0.2056, 0.25], ["Zn", "4g", 0.2065, 0.3373, 0.5608], ["Zn", "4g", 0.4869, 0.1519, 0.1228], ["B", "2f", 0.5, 0.6562, 0.25], ["B", "4g", 0.1866, 0.1518, 0.9493], ["O", "2f", 0.5, 0.3793, 0.25], ["O", "4g", 0.0425, 0.2544, 0.885], ["O", "4g", 0.2549, 0.1111, 0.4333], ["O", "4g", 0.2721, 0.2936, 0.0353], ["O", "4g", 0.4062, 0.206, 0.6674]], "relaxed_in": "vdW-DF-cx", "starting_structure": "a measured one from the Crystallography Open Database", "before_relaxation": {"space_group": "P2/c", "cell": {"a": 6.882, "b": 4.994, "c": 12.575, "beta": 92.95}, "sites": [["K", "2e", 0, 0.2044, 0.25], ["Zn", "4g", 0.2083, 0.3351, 0.5602], ["Zn", "4g", 0.4894, 0.1532, 0.1239], ["B", "2f", 0.5, 0.6592, 0.25], ["B", "4g", 0.1901, 0.1554, 0.9513], ["O", "2f", 0.5, 0.3815, 0.25], ["O", "4g", 0.0417, 0.2567, 0.8897], ["O", "4g", 0.2575, 0.1056, 0.4347], ["O", "4g", 0.2755, 0.2961, 0.035], ["O", "4g", 0.4067, 0.204, 0.668]]}}, "measured": ["Measured at an unlisted temperature: a = 6.882 Å, b = 4.994 Å, c = 12.575 Å and β = 92.95° (Chen et al., Solid State Sciences, 2004; COD 1510922). The relaxed volume is 0.6% smaller. In the measured cell, the relaxed fractional coordinates put every atom within 0.07 Å of its measured place."], "notes_on_the_results": {"notes": ["Relaxed KZn₄(BO₃)₃: space group P2/c, 34 atoms in the primitive cell, 12.62 Å³ per atom, 3.69 g/cm³", "Neighbours: K has 10 O at 2.86 to 3.54 Å [2 more O at 3.65 Å]. Zn1 and Zn2 have 4 O at 1.91 to 1.99 Å [ZnO₄ tetrahedron, angles 102 to 121°]. B1 and B2 have 3 O at 1.35 to 1.42 Å. O1 has 1 B at 1.39 Å, 2 Zn at 1.95 Å and 2 K at 3.54 Å. O2 has 1 B at 1.35 Å, 1 Zn at 1.91 Å (B–O–Zn 121°) and 2 K at 2.86 and 3.20 Å. O3 has 1 B at 1.42 Å, 2 Zn at 1.94 and 1.99 Å and 1 K at 2.87 Å. O4 has 1 B at 1.40 Å, 2 Zn at 1.93 and 1.94 Å and 1 K at 3.35 Å. O5 has 1 B at 1.38 Å and 2 Zn at 1.96 and 1.99 Å. The shortest Zn–Zn distance is 3.17 Å, K–B 3.29 Å and K–Zn 3.62 Å.", "Formation energy: −1.999 eV per atom, from bcc K (space group Im-3m), hcp Zn (space group P6_3/mmc), α-rhombohedral B (space group R-3m) and O₂ molecules.", "Magnetism: no moments survive from a start with parallel spins.", "Band gap (vdW-DF-cx): 2.93 eV, indirect, from the zone-boundary point k = (0.5, 0.5, 0) to Γ. The least direct gap is 2.96 eV, at Γ. Here k is in the reciprocal axes of the conventional cell."]}, "run_times": {"this_calculation": ["The learned potential PET-MAD, first guess at the structure, which DFT may not use (34 atoms): 19 s on 4 vCPUs (Intel Xeon).", "VASP, vdW-DF-cx single point, 2 runs (34 atoms): 2.6 min (12 k-points, spin-polarised, light settings) and 2.8 min (50 k-points) on 32 vCPUs (AMD EPYC).", "The learned potential PET-OMat, finite-difference Hessian to precondition DFT's relaxation (34 atoms): 10 s on 4 vCPUs (Intel Xeon).", "VASP, vdW-DF-cx relaxation (34 atoms, 12 k-points, 4 steps): 4.5 min on 32 vCPUs (AMD EPYC).", "VASP, vdW-DF-cx single point with band energies (34 atoms, 24 k-points, bands at 97 k-points): 7.1 min on 32 vCPUs (AMD EPYC).", "Together these used 9.1 vCPU-hours."]}}